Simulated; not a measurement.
{"series": "Responses to fields and strains: Al0.75Sc0.25N with n Ga on cation sites, in a cell of 48 formula units, as a film at 0% strain", "what_changes": "the number n", "about": "These values are gathered from the members' own records, and the series may have further members that aren't given here. A pair of members is compared in the methods that have both. The methods disagree on it if two put it in opposite orders, each by more than any stated margin, and it's otherwise too close to tell if one is within that margin. Signs are counted likewise. A percentage is null where the mean size is within the margin. Agreement between methods doesn't show that they're right.", "quantities": [{"quantity": "the wurtzite phase's static permittivity along c", "methods_and_checks": ["DFT, for one domain at 0 K, from structures that the learned potential PET-MAD proposed. Each functional has its own relaxations. Against measurements, the static permittivity of stress-free cells in r²SCAN+rVV10 had errors of −35 to +15% (9 values) in AlN and its alloys."], "members": [{"member": "n = 0 (Al36Sc12N48)", "r²SCAN+rVV10": 11.97, "r²SCAN": 11.98, "PBEsol": 12.8, "LDA": 12.58}, {"member": "n = 4 (Al32Sc12Ga4N48)", "r²SCAN+rVV10": 11.97, "r²SCAN": 11.99, "PBEsol": 12.76, "LDA": 12.51}, {"member": "n = 8 (Al28Sc12Ga8N48)", "r²SCAN+rVV10": 11.99, "r²SCAN": 12.02, "PBEsol": 12.75, "LDA": 12.48}], "agreement": {"margin": 0.05, "all methods": {"on_each_member's_sign": {"agree": 3, "disagree": 0}, "on_each_pair's_order": {"agree": 0, "disagree": 0, "too_close_to_tell": 3}}, "r²SCAN against r²SCAN+rVV10": {"on_each_member's_sign": {"agree": 3, "disagree": 0}, "on_each_pair's_order": {"agree": 0, "disagree": 0, "too_close_to_tell": 3}, "mean_difference": 0.02, "mean_absolute_difference_as_percent_of_the_mean_size": 0.2, "mean_absolute_difference_in_changes_between_members_as_percent_of_their_mean_size": null}, "PBEsol against r²SCAN+rVV10": {"on_each_member's_sign": {"agree": 3, "disagree": 0}, "on_each_pair's_order": {"agree": 0, "disagree": 0, "too_close_to_tell": 3}, "mean_difference": 0.793, "mean_absolute_difference_as_percent_of_the_mean_size": 6.6, "mean_absolute_difference_in_changes_between_members_as_percent_of_their_mean_size": null}, "LDA against r²SCAN+rVV10": {"on_each_member's_sign": {"agree": 3, "disagree": 0}, "on_each_pair's_order": {"agree": 0, "disagree": 0, "too_close_to_tell": 3}, "mean_difference": 0.547, "mean_absolute_difference_as_percent_of_the_mean_size": 4.6, "mean_absolute_difference_in_changes_between_members_as_percent_of_their_mean_size": null}}}, {"quantity": "the wurtzite phase's e33, in C/m²", "methods_and_checks": ["DFT, for one domain at 0 K, from structures that the learned potential PET-MAD proposed. Each functional has its own relaxations. Against measurements, the constants e of stress-free cells in r²SCAN+rVV10 had errors of −13 to +24% (14 values) in AlN and its alloys."], "members": [{"member": "n = 0 (Al36Sc12N48)", "r²SCAN+rVV10": 2.25, "r²SCAN": 2.17, "PBEsol": 2.37, "LDA": 2.5}, {"member": "n = 4 (Al32Sc12Ga4N48)", "r²SCAN+rVV10": 2.12, "r²SCAN": 2.05, "PBEsol": 2.21, "LDA": 2.34}, {"member": "n = 8 (Al28Sc12Ga8N48)", "r²SCAN+rVV10": 2.02, "r²SCAN": 1.94, "PBEsol": 2.09, "LDA": 2.2}], "agreement": {"margin": 0.015, "all methods": {"on_each_member's_sign": {"agree": 3, "disagree": 0}, "on_each_pair's_order": {"agree": 3, "disagree": 0}}, "r²SCAN against r²SCAN+rVV10": {"on_each_member's_sign": {"agree": 3, "disagree": 0}, "on_each_pair's_order": {"agree": 3, "disagree": 0}, "mean_difference": -0.0767, "mean_absolute_difference_as_percent_of_the_mean_size": 3.6, "mean_absolute_difference_in_changes_between_members_as_percent_of_their_mean_size": 4.3}, "PBEsol against r²SCAN+rVV10": {"on_each_member's_sign": {"agree": 3, "disagree": 0}, "on_each_pair's_order": {"agree": 3, "disagree": 0}, "mean_difference": 0.0933, "mean_absolute_difference_as_percent_of_the_mean_size": 4.4, "mean_absolute_difference_in_changes_between_members_as_percent_of_their_mean_size": 21.7}, "LDA against r²SCAN+rVV10": {"on_each_member's_sign": {"agree": 3, "disagree": 0}, "on_each_pair's_order": {"agree": 3, "disagree": 0}, "mean_difference": 0.217, "mean_absolute_difference_as_percent_of_the_mean_size": 10.2, "mean_absolute_difference_in_changes_between_members_as_percent_of_their_mean_size": 30.4}}}, {"quantity": "the wurtzite phase's d33 with its plane clamped, in pm/V", "methods_and_checks": ["DFT, for one domain at 0 K, from structures that the learned potential PET-MAD proposed. Each functional has its own relaxations. Against measurements, the constants d of stress-free cells in r²SCAN+rVV10 had errors of −22 to +28% (9 values) in AlN and its alloys."], "members": [{"member": "n = 0 (Al36Sc12N48)", "r²SCAN+rVV10": 9.06, "r²SCAN": 8.67, "PBEsol": 10.56, "LDA": 10.86}, {"member": "n = 4 (Al32Sc12Ga4N48)", "r²SCAN+rVV10": 8.32, "r²SCAN": 7.97, "PBEsol": 9.51, "LDA": 9.76}, {"member": "n = 8 (Al28Sc12Ga8N48)", "r²SCAN+rVV10": 7.77, "r²SCAN": 7.44, "PBEsol": 8.73, "LDA": 8.93}], "agreement": {"margin": 0.05, "all methods": {"on_each_member's_sign": {"agree": 3, "disagree": 0}, "on_each_pair's_order": {"agree": 3, "disagree": 0}}, "r²SCAN against r²SCAN+rVV10": {"on_each_member's_sign": {"agree": 3, "disagree": 0}, "on_each_pair's_order": {"agree": 3, "disagree": 0}, "mean_difference": -0.357, "mean_absolute_difference_as_percent_of_the_mean_size": 4.3, "mean_absolute_difference_in_changes_between_members_as_percent_of_their_mean_size": 4.7}, "PBEsol against r²SCAN+rVV10": {"on_each_member's_sign": {"agree": 3, "disagree": 0}, "on_each_pair's_order": {"agree": 3, "disagree": 0}, "mean_difference": 1.22, "mean_absolute_difference_as_percent_of_the_mean_size": 14.5, "mean_absolute_difference_in_changes_between_members_as_percent_of_their_mean_size": 41.9}, "LDA against r²SCAN+rVV10": {"on_each_member's_sign": {"agree": 3, "disagree": 0}, "on_each_pair's_order": {"agree": 3, "disagree": 0}, "mean_difference": 1.47, "mean_absolute_difference_as_percent_of_the_mean_size": 17.5, "mean_absolute_difference_in_changes_between_members_as_percent_of_their_mean_size": 49.6}}}, {"quantity": "the wurtzite phase's thickness coupling kt², in %", "methods_and_checks": ["DFT, for one domain at 0 K, from structures that the learned potential PET-MAD proposed. Each functional has its own relaxations. Against measurements, the coupling of stress-free cells in r²SCAN+rVV10 had errors of −4 to +94% (7 values) in AlN and its alloys."], "members": [{"member": "n = 0 (Al36Sc12N48)", "r²SCAN+rVV10": 16.1, "r²SCAN": 15.1, "PBEsol": 18.1, "LDA": 19.6}, {"member": "n = 4 (Al32Sc12Ga4N48)", "r²SCAN+rVV10": 14.3, "r²SCAN": 13.3, "PBEsol": 15.7, "LDA": 17.1}, {"member": "n = 8 (Al28Sc12Ga8N48)", "r²SCAN+rVV10": 12.9, "r²SCAN": 12.0, "PBEsol": 13.9, "LDA": 15.1}], "agreement": {"margin": 0.15, "all methods": {"on_each_member's_sign": {"agree": 3, "disagree": 0}, "on_each_pair's_order": {"agree": 3, "disagree": 0}}, "r²SCAN against r²SCAN+rVV10": {"on_each_member's_sign": {"agree": 3, "disagree": 0}, "on_each_pair's_order": {"agree": 3, "disagree": 0}, "mean_difference": -0.967, "mean_absolute_difference_as_percent_of_the_mean_size": 6.7, "mean_absolute_difference_in_changes_between_members_as_percent_of_their_mean_size": 3.1}, "PBEsol against r²SCAN+rVV10": {"on_each_member's_sign": {"agree": 3, "disagree": 0}, "on_each_pair's_order": {"agree": 3, "disagree": 0}, "mean_difference": 1.47, "mean_absolute_difference_as_percent_of_the_mean_size": 10.2, "mean_absolute_difference_in_changes_between_members_as_percent_of_their_mean_size": 31.2}, "LDA against r²SCAN+rVV10": {"on_each_member's_sign": {"agree": 3, "disagree": 0}, "on_each_pair's_order": {"agree": 3, "disagree": 0}, "mean_difference": 2.83, "mean_absolute_difference_as_percent_of_the_mean_size": 19.6, "mean_absolute_difference_in_changes_between_members_as_percent_of_their_mean_size": 40.6}}}, {"quantity": "the wurtzite phase's C33, in GPa", "methods_and_checks": ["DFT, for one domain at 0 K, from structures that the learned potential PET-MAD proposed. Each functional has its own relaxations. Against measurements, the stiffness of stress-free cells in r²SCAN+rVV10 had errors of −16 to +14% (19 values) in AlN and its alloys."], "members": [{"member": "n = 0 (Al36Sc12N48)", "r²SCAN+rVV10": 248.0, "r²SCAN": 251.0, "PBEsol": 224.0, "LDA": 230.0}, {"member": "n = 4 (Al32Sc12Ga4N48)", "r²SCAN+rVV10": 255.0, "r²SCAN": 257.0, "PBEsol": 232.0, "LDA": 239.0}, {"member": "n = 8 (Al28Sc12Ga8N48)", "r²SCAN+rVV10": 260.0, "r²SCAN": 262.0, "PBEsol": 239.0, "LDA": 247.0}], "agreement": {"margin": 1.5, "all methods": {"on_each_member's_sign": {"agree": 3, "disagree": 0}, "on_each_pair's_order": {"agree": 3, "disagree": 0}}, "r²SCAN against r²SCAN+rVV10": {"on_each_member's_sign": {"agree": 3, "disagree": 0}, "on_each_pair's_order": {"agree": 3, "disagree": 0}, "mean_difference": 2.33, "mean_absolute_difference_as_percent_of_the_mean_size": 0.9, "mean_absolute_difference_in_changes_between_members_as_percent_of_their_mean_size": 8.3}, "PBEsol against r²SCAN+rVV10": {"on_each_member's_sign": {"agree": 3, "disagree": 0}, "on_each_pair's_order": {"agree": 3, "disagree": 0}, "mean_difference": -22.7, "mean_absolute_difference_as_percent_of_the_mean_size": 8.9, "mean_absolute_difference_in_changes_between_members_as_percent_of_their_mean_size": 25.0}, "LDA against r²SCAN+rVV10": {"on_each_member's_sign": {"agree": 3, "disagree": 0}, "on_each_pair's_order": {"agree": 3, "disagree": 0}, "mean_difference": -15.7, "mean_absolute_difference_as_percent_of_the_mean_size": 6.2, "mean_absolute_difference_in_changes_between_members_as_percent_of_their_mean_size": 41.7}}}]}